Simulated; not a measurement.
{"formula": "BaAlBi2", "space_group": "Cmcm", "property": "relaxed structure and formation energy", "method": {"name": "r²SCAN+rVV10", "program": "dft"}, "notes": ["A learned potential took the relaxation's first steps, and DFT finished it. No distortion of lower symmetry was looked for, except any that an order of spins or orbitals brings, so the crystal may be unstable against one.", "The values with spin–orbit coupling rest on a further run, with no atom moved. All the others leave it out. In our tests on four compounds of Pb, formation energies lay 0.12 eV per atom below measured enthalpies on average without the coupling, and 0.03 below with it.", "The hull is built from a list of measured and predicted phases of these elements, in the same method. Most of those were relaxed by a learned potential and then loosely by DFT, which in a few left the potential's cell as it was.", "Without spin–orbit coupling, which lowers free atoms of Tl, Pb, Bi and Po, the cohesive energy is too high.", "The states at the Fermi level are averaged over about 0.1 eV.", "A label such as Bi1 counts that element's sites, in the structure's order.", "The formation energy is relative to bcc Ba, fcc Al and rhombohedral Bi.", "Our list of phases has no other structure of this formula, so none was compared."], "values": {"formation_energy_eV_per_atom": -0.535, "energy_above_hull_meV_per_atom": 78, "cohesive_energy_eV_per_atom": 3.3, "band_gap_eV": 0.0, "states_at_fermi_level_per_eV_per_atom": 0.31, "unenhanced_sommerfeld_coefficient_mJ_per_K2_per_mol_of_atoms": 0.73, "density_g_per_cm3": 7.21, "volume_Å3_per_atom": 33.51, "magnetic_order": "none", "formation_energy_with_spin_orbit_eV_per_atom": -0.514, "band_gap_with_spin_orbit_eV": 0.0, "states_at_fermi_level_with_spin_orbit_per_eV_per_atom": 0.39, "dimensions_of_bonding": 3, "is_polar": false, "nearest_neighbours_Å": {"Al–Bi": 2.78, "Ba–Bi": 3.64}, "neighbours": {"Ba": "10 Bi at 3.64 to 4.01 Å and 1 Al at 3.70 Å", "Al": "5 Bi (1 at 2.78, 2 at 2.86 and 2 at 2.97 Å) and 1 Ba at 3.70 Å", "Bi1": "1 Al at 2.78 Å, 2 Bi at 3.18 Å and 6 Ba (2 at 3.64 and 4 at 4.01 Å)", "Bi2": "4 Al (2 at 2.86 and 2 at 2.97 Å), 4 Ba (2 at 3.67 and 2 at 4.00 Å) and 4 Bi at 3.87 Å"}, "lowest_mixture_of_other_formulas": [{"formula": "BaBi2", "space_group": "P2_1/m", "share_of_atoms": 0.75, "formation_energy_eV_per_atom": -0.817, "structure_is_by_analogy": true}, {"formula": "Al", "share_of_atoms": 0.25}], "energy_above_that_mixture_meV_per_atom": 78}, "structure": {"cell": {"a": 5.25, "b": 18.017, "c": 5.668}, "sites": [["Ba", "4c", 0, 0.1004, 0.25], ["Al", "4c", 0, 0.306, 0.25], ["Bi", "4c", 0, 0.4601, 0.25], ["Bi", "4c", 0, 0.7427, 0.25]], "relaxed_in": "r²SCAN+rVV10", "before_relaxation": {"source": "a calculated one from the Alexandria database", "space_group": "Cmcm", "cell": {"a": 5.287, "b": 18.636, "c": 5.693}, "sites": [["Ba", "4c", 0, 0.1012, 0.25], ["Al", "4c", 0, 0.308, 0.25], ["Bi", "4c", 0, 0.4595, 0.25], ["Bi", "4c", 0, 0.7439, 0.25]]}}, "notes_on_the_results": {"notes": ["No moments survive from a start with parallel spins."], "on_the_method": {"known_error": "On compounds with a large volume per atom in our tests, it missed measured formation enthalpies by 0.06 eV per atom and volumes by 1.7% on average. Its competing phases and elements may have used any of our builds. Put on one zero, their energies agreed within 0.13 meV per atom in nine of ten, but about one magnetic run in fifty ended in another state."}}, "run_times": {"relaxation_and_ground_state": ["The learned potential PET-MAD, first guess at the structure, which DFT may not use (8 atoms): 14 s on 4 vCPUs (AMD EPYC).", "r²SCAN+rVV10 single point, 3 runs (8 atoms): from 10 s (144 k-points, light settings) to 14 s (144 k-points, spin-polarised, light settings) on 4 vCPUs (AMD EPYC), summing to 35 s.", "r²SCAN+rVV10 single point (8 atoms, 400 k-points): 6 s on 16 vCPUs (AMD EPYC).", "r²SCAN+rVV10 relaxation (8 atoms, 200 k-points, 6 steps): 14 s on 16 vCPUs (AMD EPYC).", "r²SCAN+rVV10 single point with band energies (8 atoms, 200 k-points, bands at 168 k-points): 9 s on 16 vCPUs (AMD EPYC).", "r²SCAN+rVV10 single point with density of states (8 atoms, 72 k-points, 576-point k-mesh for the density of states): 10 s on 16 vCPUs (AMD EPYC).", "r²SCAN+rVV10+SOC single point with density of states (8 atoms, 72 k-points, 576-point k-mesh for the density of states): 23 s on 16 vCPUs (AMD EPYC).", "Together these used 20 vCPU-minutes."]}}